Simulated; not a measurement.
{"formula": "Ag2PO4", "space_group": "Fddd", "property": "electric field gradients and quadrupole couplings", "method": {"name": "r²SCAN", "program": "dft", "known_error": "In our tests on 74 crystals, none a known magnet or with a U, 83 quadrupole couplings lay typically 10% from the measured ones, but small ones can be far off, and in four salts with nearly degenerate d orbitals Fe's Mössbauer splittings were mostly 1.6 to 3 times too large."}, "notes": ["The gradients are for atoms at rest. Vzz is the tensor's principal value of largest size. A coupling is the size of eQVzz/h, for the isotope's tabulated quadrupole moment Q (Stone, IAEA, INDC(NDS)-0833, 2021).", "The gradients are those of the magnetic state, whose order, uneven filling of the orbitals or slight distortion can give a site a gradient or an asymmetry that the structure's symmetry forbids. Where it makes a site's atoms differ, the largest is given. An NQR line leaves out the hyperfine field of that order, which would split it.", "The remaining notes are on the crystal's structure and ground state.", "Without a U, r²SCAN can turn an insulating oxide or halide with moments into a metal.", "r²SCAN can give a metal moments that are too large, or that the real one lacks, and can choose the wrong order."], "caution": "Some of these results are doubtful; see the notes after them.", "values": {"sites": {"Ag": {"Vzz_1e21_V_per_m2": -2.94, "asymmetry": 0.69}, "P": {"Vzz_1e21_V_per_m2": 0.31, "asymmetry": 0.02}, "O": {"Vzz_1e21_V_per_m2": -7.63, "asymmetry": 0.91, "Vzz_axis": "at 88° to its shortest bond (to P)", "isotope": "17O", "quadrupole_coupling_size_MHz": 4.72, "highest_NQR_line_MHz": 1.27}}}, "structure": {"origin_choice": 2, "cell": {"a": 5.705, "b": 10.519, "c": 11.965}, "sites": [["Ag", "16f", 0.125, 0.4369, 0.125], ["P", "8a", 0.125, 0.125, 0.125], ["O", "32h", 0.0272, 0.2873, 0.4493]], "relaxed_in": "r²SCAN", "starting_structure": "a guess, made by putting other elements into another crystal's structure, and relaxing or resizing it with learned potentials"}, "ground_state": {"method": "r²SCAN", "program": "dft", "energy_above_hull_meV_per_atom": 0, "magnetic_order": "ferromagnetic"}, "notes_on_the_results": {"notes": ["By Löwdin's projections, O's p orbital along the axis of Vzz holds 1.82 electrons, and the two across it 1.64 each on average. These counts move charge from anions to cations, so they compare only between sites with like neighbours, and to about 0.03 electron. In our tests an imbalance of under 0.2 electron followed the gradient poorly.", "At Ag and P, a coarser mesh of k-points may change the gradient by up to a quarter, or by 0.04 × 10²¹ V/m² where it is small.", "Where the asymmetry is near 1, Vzz's sign and axis say little."]}, "run_times": {"this_property": ["r²SCAN single point with electric field gradients, 2 runs (14 atoms, spin-polarised): 25 s (500 k-points) and 45 s (1,215 k-points) on 16 vCPUs (AMD EPYC).", "r²SCAN single point (14 atoms, 500 k-points, spin-polarised): 34 s on 16 vCPUs (AMD EPYC).", "Together these used 28 vCPU-minutes."]}}